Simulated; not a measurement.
{"formula": "Ag3Rh(PO4)2", "space_group": "C2/m", "property": "surface energy and band edges", "of": {"face": "(1 1 0)", "termination": "AgO (out of AgPO), with P (out of AgPO) at 1.54 Å and 2 O at 1.99 Å beneath it as cut"}, "method": {"name": "r²SCAN on a slab, with HSE06 for the band edges that are marked so", "program": "dft", "known_error": "In our tests on ten faces, ionisation energies were on average 0.4 eV off in HSE06 and 0.8 in r²SCAN, and up to 1.1 and 1.7 too low (MgO), and seven faces' affinities 0.3 and 0.4 eV off on average, and up to 0.9 and 1.2; the surface energy is untested."}, "notes": ["The band edges are the crystal's own, and leave out the face's states in the gap.", "The cut isn't flat, but goes round some atoms.", "The slab is bare and stoichiometric. A learned potential (PET-OMat) chose its cut and starting positions, from which r²SCAN relaxed it, with its middle held. A reconstruction may have been missed.", "The remaining notes are on the crystal's structure and ground state.", "r²SCAN puts Cu's and Ag's filled d levels too high, so such a compound's gap is typically 0.8 to 1.5 eV too narrow, and can close."], "caution": "Some of these results are doubtful; see the notes after them.", "values": {"surface_energy_J_per_m2": 1.01, "ionisation_energy_eV": 5.96, "electron_affinity_eV": 4.38, "ionisation_energy_hse06_eV": 7.0, "electron_affinity_hse06_eV": 4.03, "gap_at_face_eV": 0.86, "empty_surface_states_below_conduction_bottom_eV": 0.72, "tensile_surface_stress_averaged_over_directions_N_per_m": 1.4, "outer_atoms_move_out_from_slab_middle_A": {"Ag": -0.18, "O": -0.17}}, "structure": {"cell": {"a": 8.481, "b": 5.378, "c": 7.307, "beta": 93.42}, "sites": [["Ag", "2a", 0, 0, 0], ["Ag", "4i", 0.3262, 0, 0.826], ["Rh", "2c", 0, 0, 0.5], ["P", "4i", 0.3409, 0, 0.3074], ["O", "4i", 0.238, 0, 0.4714], ["O", "4i", 0.2447, 0, 0.1229], ["O", "8j", 0.0481, 0.2673, 0.6936]], "relaxed_in": "r²SCAN", "starting_structure": "a guess, made by putting other elements into another crystal's structure, and relaxing or resizing it with learned potentials", "slab": {"atoms": 70, "thickness_A": 22.7, "surface_cell": {"a": 5.02, "b": 7.31, "gamma": 92.9}}}, "ground_state": {"method": "r²SCAN", "program": "dft", "energy_above_hull_meV_per_atom": 2, "magnetic_order": "none"}, "notes_on_the_results": {"notes": ["Relaxed in a learned potential, the crystal itself gains a little by distorting, which may have lowered this surface energy by up to 0.05 J/m².", "The cut breaks 10.9 Ag–O (2.32 to 2.65 Å) and 5.5 Rh–O (2.04 Å) bonds per nm², besides 16.4 Ag–O (2.71 to 2.88 Å) contacts, for the two new faces together.", "Another cut of this face, which the learned potential puts about as low or lower, wasn't calculated to the end or failed a check."]}, "run_times": {"this_property": ["The learned potential PET-OMat, first guess at the structure, which DFT may not use (14 atoms): 10 s on 4 vCPUs (AMD EPYC).", "The learned potential PET-OMat, screening and relaxations of candidate slabs, 3 runs (at most 128 atoms): from 4.2 min (1 face) to 11 min (14 faces) on 16 vCPUs, summing to 20 min.", "r²SCAN relaxation in a fixed cell, 8 runs (cell with vacuum): from 42 s (84 atoms, 4 k-points, 7 steps) to 4.5 min (140 atoms, 12 k-points, 12 steps) on 16 vCPUs, summing to 13 min.", "r²SCAN single point, 13 runs: from 8 s (28 atoms, 48 k-points) to 2.2 min (140 atoms, 12 k-points, cell with vacuum) on 16 vCPUs, summing to 8.8 min.", "r²SCAN single point (14 atoms, 192 k-points): 20 s on 4 vCPUs (AMD EPYC).", "r²SCAN single point with band energies, 4 runs (cell with vacuum): from 71 s (84 atoms, 12 k-points, bands at 22 k-points) to 2.9 min (140 atoms, 12 k-points, bands at 14 k-points) on 16 vCPUs, summing to 8.4 min.", "r²SCAN single point with band energies, 2 runs (14 atoms, bands at 1 k-point): 12 s (48 k-points) and 13 s (64 k-points) on 4 vCPUs (Intel Xeon).", "HSE06 single point with band energies (14 atoms, 64 k-points, bands at 2 k-points): 22 s on 16 vCPUs (AMD EPYC).", "HSE06 single point, 2 runs (cell with vacuum): 71 s (42 atoms, 12 k-points) and 95 s (56 atoms, 6 k-points) on 16 vCPUs (AMD EPYC).", "Together these used 14 vCPU-hours.", "These runs were for 4 cuts of its faces together."]}}